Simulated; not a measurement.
{"formula": "Ti2SiC", "space_group": "P6_3/mmc", "property": "relaxed structure and formation energy", "method": {"name": "r²SCAN", "program": "dft", "known_error": "On alloys and other crystals with few anions or none in our tests, it missed measured formation enthalpies by 0.05 eV per atom and volumes by 1.5% on average. Its competing phases and elements may have used one too. Put on one zero, their energies agreed within 0.13 meV per atom in nine of ten, but about one magnetic run in fifty ended in another state."}, "notes": ["A learned potential took the relaxation's first steps, and DFT finished it. No distortion of lower symmetry was looked for, except any that an order of spins or orbitals brings, so the crystal may be unstable against one.", "The hull is built from a list of measured and predicted phases of these elements, in the same method. Most of those were relaxed by a learned potential and then loosely by DFT, which in a few left the potential's cell as it was.", "In our tests the cohesive energies of 22 transition metals missed by 0.4 eV per atom on average, and a compound carries its elements' errors in proportion.", "The states at the Fermi level are averaged over about 0.1 eV.", "The formation energy is relative to ω-Ti (lower in r²SCAN than its usual form), diamond Si and graphite.", "Our list of phases has no other structure of this formula, so none was compared.", "The relaxed crystal is itself among the listed phases, one from the Materials Project."], "structure": {"cell": {"a": 3.046, "c": 12.805}, "sites": [["Ti", "4f", "1/3", "2/3", 0.5918], ["Si", "2c", "1/3", "2/3", 0.25], ["C", "2a", 0, 0, 0]], "relaxed_in": "r²SCAN", "before_relaxation": {"source": "a calculated one from the Materials Project", "space_group": "P6_3/mmc", "cell": {"a": 3.049, "c": 12.803}, "sites": [["Ti", "4f", "1/3", "2/3", 0.5917], ["Si", "2c", "1/3", "2/3", 0.25], ["C", "2a", 0, 0, 0]]}}, "values": {"formation_energy_eV_per_atom": -0.861, "energy_above_hull_meV_per_atom": 34, "cohesive_energy_eV_per_atom": 6.27, "band_gap_eV": 0.0, "states_at_fermi_level_per_eV_per_atom": 0.36, "unenhanced_sommerfeld_coefficient_mJ_per_K2_per_mol_of_atoms": 0.84, "density_g_per_cm3": 4.39, "volume_Å3_per_atom": 12.86, "magnetic_order": "none", "dimensions_of_bonding": 3, "is_polar": false, "nearest_neighbours_Å": {"Ti–C": 2.11, "Ti–Si": 2.68}, "neighbours": {"Ti": "3 C at 2.11 Å, 3 Si at 2.68 Å and 9 Ti (3 at 2.94 and 6 at 3.05 Å)", "Si": "6 Ti at 2.68 Å", "C": "6 Ti at 2.11 Å [CTi₆ octahedron]"}, "shortest_distances_of_other_pairs_Å": {"Si–Si": 3.05}, "lowest_mixture_of_other_formulas": [{"formula": "Ti3SiC2", "space_group": "P6_3/mmc", "share_of_atoms": 0.75, "formation_energy_eV_per_atom": -0.928, "structure_is_from": "the Materials Project"}, {"formula": "TiSi", "space_group": "Pnma", "share_of_atoms": 0.25, "formation_energy_eV_per_atom": -0.796, "structure_is_from": "the Materials Project"}], "energy_above_that_mixture_meV_per_atom": 34}, "notes_on_the_results": {"notes": ["No lower state came from starting with parallel spins."]}, "run_times": {"relaxation_and_ground_state": ["The learned potential PET-MAD, first guess at the structure, which DFT may not use (8 atoms): 14 s on 4 vCPUs (Intel Xeon).", "r²SCAN single point, 4 runs (8 atoms): from 4 s (432 k-points, light settings) to 8 s (432 k-points, spin-polarised, light settings) on 4 vCPUs, summing to 22 s.", "r²SCAN single point (8 atoms, 1,024 k-points): 3 s on one H100 GPU.", "r²SCAN relaxation, 2 runs (8 atoms, 6 steps): 3 s (432 k-points) and 3 s (1,024 k-points) on one H100 GPU.", "r²SCAN single point with band energies (8 atoms, 507 k-points, bands at 174 k-points): 30 s on 16 vCPUs (Intel Xeon).", "Together these used 10 vCPU-minutes and 9 s of an H100."]}}